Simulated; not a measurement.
{"series": "Films of MgNiSb (space group F-43m) with diffuse faces", "what_changes": "the face and the current's direction", "about": "These values are gathered from the members' own records, and the series may have further members that aren't given here. A pair of members is compared in the methods that have both. The methods disagree on it if two put it in opposite orders, each by more than any stated margin, and it's otherwise too close to tell if one is within that margin. Signs are counted likewise. A percentage is null where the mean size is within the margin. Agreement between methods doesn't show that they're right.", "quantities": [{"quantity": "the resistivity at 10 nm and 295 K, in µΩ cm", "methods_and_checks": ["Plane-wave PAW DFT, on perfect crystals, each at its functional's own 0 K lattice. Each film or square line is a flawless single crystal at 295 K, with the bulk's bands, and with walls that are assumed to scatter every electron diffusely. Grain boundaries, liners, surface states and confinement are left out, so the narrowest widths only show that model's limit. It's solved in the relaxation-time approximation, in which each state takes the transport time of the nearest patch of the Fermi surface in the bulk's full Boltzmann solution for scattering by phonons. A mean is over 192 evenly spread orientations, as for long grains in series. This model passed its lab check on elemental metals' films. With diffuse faces the main method differed from 16 measured rises in resistivity of thin single-crystal films, of 6 elemental metals and nearly all from one laboratory, by 39% on average (12 too low), where our limit for passing is 50%, and gave about half of the one magnet's. It differed from 12 less certain values by a factor of 1.5 on average. An earlier study of this model missed a stricter limit on more films. Lines are unchecked. No compound has a firm check. The indices count a conventional cell whose a, b and c are 6.03, 6.03 and 6.03 Å."], "members": [{"member": "(001), with the current along [110]", "r²SCAN": 14.0, "PBEsol": 13.3, "RPBE": 15.6, "r²SCAN with spin–orbit coupling": 14.3}, {"member": "(001), with the current at right angles to [110]", "r²SCAN": 14.0, "PBEsol": 13.3, "RPBE": 15.6, "r²SCAN with spin–orbit coupling": 14.3}, {"member": "(110), with the current along [1-10]", "r²SCAN": 12.6, "PBEsol": 11.7, "RPBE": 13.9, "r²SCAN with spin–orbit coupling": 13.2}, {"member": "(110), with the current at right angles to [1-10]", "r²SCAN": 12.8, "PBEsol": 12.1, "RPBE": 14.4, "r²SCAN with spin–orbit coupling": 13.1}, {"member": "(111), with the current along [10-1]", "r²SCAN": 14.6, "PBEsol": 13.7, "RPBE": 15.7, "r²SCAN with spin–orbit coupling": 15.2}, {"member": "(111), with the current at right angles to [10-1]", "r²SCAN": 14.6, "PBEsol": 13.7, "RPBE": 15.7, "r²SCAN with spin–orbit coupling": 15.2}], "agreement": {"margin": 0.1, "all methods": {"on_each_member's_sign": {"agree": 6, "disagree": 0}, "on_each_pair's_order": {"agree": 8, "disagree": 0, "too_close_to_tell": 7}}, "PBEsol against r²SCAN": {"on_each_member's_sign": {"agree": 6, "disagree": 0}, "on_each_pair's_order": {"agree": 13, "disagree": 0, "too_close_to_tell": 2}, "mean_difference": -0.8, "mean_absolute_difference_as_percent_of_the_mean_size": 5.8, "mean_absolute_difference_in_changes_between_members_as_percent_of_their_mean_size": 11.7}, "RPBE against r²SCAN": {"on_each_member's_sign": {"agree": 6, "disagree": 0}, "on_each_pair's_order": {"agree": 9, "disagree": 0, "too_close_to_tell": 6}, "mean_difference": 1.38, "mean_absolute_difference_as_percent_of_the_mean_size": 10.0, "mean_absolute_difference_in_changes_between_members_as_percent_of_their_mean_size": 27.9}, "r²SCAN with spin–orbit coupling against r²SCAN": {"on_each_member's_sign": {"agree": 6, "disagree": 0}, "on_each_pair's_order": {"agree": 12, "disagree": 0, "too_close_to_tell": 3}, "mean_difference": 0.45, "mean_absolute_difference_as_percent_of_the_mean_size": 3.3, "mean_absolute_difference_in_changes_between_members_as_percent_of_their_mean_size": 17.5}}}]}